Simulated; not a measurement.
{"formula": "Ra3Mg2Sb4", "space_group": "C2/m", "property": "optical response and colour of a metal", "method": {"name": "r²SCAN+rVV10", "program": "dft", "known_error": "In our tests on 21 metals, its reflectance near 633 nm missed the measured one by 4 percentage points in the median, but by 19 to 28 in copper, TiN and AuAl₂, and in an earlier test by 38 in VN."}, "notes": ["The spectrum is that of independent particles, without local fields or spin–orbit coupling. The free electrons' damping isn't calculated, but taken as 0.1 eV. The transitions between bands are smeared by 0.1 eV, and their lifetimes, which would smooth peaks and dips, are left out.", "A reflectance is a flat surface's at normal incidence, and the colour is that of its mirror reflection in daylight. They and ε are means over polarisations. The film is free-standing and has that mean ε, and the sunlight is AM1.5G. The sphere is far smaller than the wavelength, and a value for a range is a mean over photon energy.", "The remaining notes are on the crystal's structure and ground state.", "Nearly all the compounds of Ra from which the hull is built are copies of like elements' compounds, so a missing competing phase is likelier than usual."], "caution": "Some of these results are doubtful; see the notes after them.", "values": {"unscreened_plasma_energy_of_free_electrons_eV": null, "polarisation_of_plasmon_and_onset": "none, as they are those of the mean ε", "lowest_plasmon_eV": null, "interband_onset_eV": 1.05, "reflectance_percent": {"450 nm": 40, "550 nm": 36, "633 nm": 34, "650 nm": 34}, "permittivity_at_633_nm": {"ε1": 13, "ε2": 4.1}, "interband_ε2": {"0.5 eV": 0.88, "0.75 eV": 0.77, "1 eV": 0.94, "1.25 eV": 1.2, "1.5 eV": 1.9, "2 eV": 4.3, "3 eV": 13, "5 eV": 8.0}, "colour_CIELAB": {"L*": 67, "a*": -1, "b*": -5, "C*": 5}, "sunlight_absorbed_by_an_opaque_piece_percent": 67, "daylight_through_a_10_nm_film_percent": 44, "width_of_hyperbolic_range_eV": 0.0, "absorption_of_a_small_sphere_in_water_um2_per_um3": {"400 to 700 nm": 6.5, "700 to 1350 nm": 1.0}, "mean_interband_ε2_from_800_to_2500_nm": 1.1}, "structure": {"cell": {"a": 18.527, "b": 4.926, "c": 7.964, "beta": 112.61}, "sites": [["Ra", "2a", 0, 0, 0], ["Ra", "4i", 0.1409, 0, 0.5704], ["Mg", "4i", 0.3231, 0, 0.0269], ["Sb", "4i", 0.2072, 0, 0.184], ["Sb", "4i", 0.4867, 0, 0.3112]], "relaxed_in": "r²SCAN+rVV10", "starting_structure": "a guess, made by putting other elements into another crystal's structure, with its cell estimated from like compounds, by learned potentials and a fit to DFT's volumes"}, "ground_state": {"method": "r²SCAN+rVV10", "program": "dft", "energy_above_hull_meV_per_atom": 0, "magnetic_order": "none"}, "notes_on_the_results": {"notes": ["In this method it is a semimetal, whose few free carriers depend on how the Fermi level is smeared. Their plasma energy comes out about 0.8 eV (1.0 along c, 0.8 along b and 0.2 perpendicular to the bc plane), which is too rough to count as a value, and the plasmon gets none either.", "Up to 8 eV, the mean ε₂ of the transitions between bands has a local peak of 17 at 3.6 eV. It first reaches 1 at 1.05 eV.", "At 633 nm, depending on the polarisation, the reflectance runs from 30 to 36%, a contrast of 5 points by the unrounded values.", "The absorption of a small sphere of it in water has no strong, clear peak between 0.5 and 5 eV, but rises to 65 μm² per μm³ by 5 eV. The sphere's plasmon needs ε₁ near −3.5 and a small ε₂.", "From 3.69 eV to 4.58 eV, ε₁ is negative for one polarisation and positive for another. But to count as hyperbolic it has to be larger in size than ε₂ in both, and no such range is 0.05 eV wide. Within that stretch it comes nearest at 3.91 eV, where ε is −3.2 + 16i at 37° from c and 2.5 + 12i at 14° from a.", "The remaining notes are on the crystal's structure and ground state.", "The ground state's bands, in r²SCAN+rVV10, touch or overlap only slightly, and that functional can close a real gap."]}, "run_times": {"this_property": ["r²SCAN+rVV10 single point with independent-particle optics (9 atoms, 200 k-points, 104 empty bands, k·p interpolation between the k-points): 30 min on 16 vCPUs (Intel Xeon)."]}}